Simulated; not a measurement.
{"formula": "Rb2HgF6", "space_group": "Fm-3m", "property": "refractive index and optical absorption", "method": {"name": "r²SCAN by independent particles, moved to HSE06's gap, without excitons, local fields, phonons or spin–orbit coupling", "program": "dft", "known_error": "We have no test on magnets, and in our tests on 54 other crystals with direct gaps over 1.2 eV, it missed the refractive index measured below the gap by 3% on average."}, "notes": ["The onsets share the error of HSE06's gap. We have no test on such magnets, and in our tests on 44 magnetic insulators of 3d metals HSE06 missed the measured gap by 0.7 eV on average.", "The remaining notes are on the crystal's structure and ground state.", "r²SCAN can choose the wrong magnetic order, or give one to a crystal that really has none."], "caution": "Some of these results are doubtful; see the notes after them.", "structure": {"cell": {"a": 8.693}, "sites": [["Rb", "8c", 0.25, 0.25, 0.25], ["Hg", "4a", 0, 0, 0], ["F", "24e", 0.2384, 0, 0]], "relaxed_in": "r²SCAN", "starting_structure": "a calculated one, made by putting other elements into a structure from the Materials Project or the Crystallography Open Database and relaxing it with the learned potential PET-OMat"}, "values": {"refractive_index_at_long_wavelengths": 1.73, "electronic_permittivity": 2.99, "refractive_index_at_589_nm": 1.85, "abbe_number": null, "onset_of_direct_absorption_at_1_per_μm_eV": 2.52, "onset_above_band_gap_eV": 0.1, "onset_of_direct_absorption_at_10_per_μm_eV": 2.72, "direct_absorption_at_589_nm_per_μm": 0, "efficiency_of_an_ideal_solar_cell_0.5_μm_thick_by_direct_absorption_percent": 8.2}, "ground_state": {"method": "r²SCAN", "program": "dft", "energy_above_hull_meV_per_atom": 22, "magnetic_order": "antiferromagnetic"}, "notes_on_the_results": {"notes": ["Every transition is moved up by 1.34 eV, which makes the least direct gap 2.50 eV, as in HSE06. The band gap in HSE06 is 2.42 eV, and without phonons nothing is absorbed between the two.", "The transition across r²SCAN's least direct gap is weak: its Kane energy 2|p|²/m is 0.05 eV, as a mean over polarisations. The first transition at that point whose mean Kane energy is 1 eV or more lies 2.33 eV higher.", "Some polarisation reaches 1 per μm at 2.50 eV, and at 2.58 eV all of them do, a spread of 0.08 eV.", "Up to 9 eV, the mean ε₂, smoothed by 0.1 eV, has peaks of 1.2 at 2.8 eV, 7.6 at 4.0 eV and 8.7 at 5.0 eV.", "The mean index rises by 0.2219 from 656 to 486 nm, for an Abbe number of 3.8, which doesn't count, since the crystal absorbs at or near those wavelengths.", "Sunlight (AM1.5G) offers 7.2 mA/cm² above the band gap of 2.42 eV, of which a film 500 nm thick on a mirror, with no reflection at its front, absorbs 4.2 by direct transitions. With only the radiative loss of a perfect absorber with that gap, a film's efficiency would be 8.2%. That is as uncertain as the absorption near the edge.", "The shift exceeds the gap that it corrects, so the strength of the absorption near the edge is uncertain. Where that absorption is strong, the index is uncertain too, even at long wavelengths. In a magnet one shift for all transitions is crude, and those within an ion's own shell, which colour many such crystals, are missing. Its magnetic order, with its orbitals, has less symmetry than the given structure, and so adds to any difference between polarisations. Domains, or warmth, would average that part out. If p, d or f levels of Hg form a band edge, spin–orbit coupling mixes them, which can brighten a weak or forbidden transition, though not one that parity forbids, and can shrink the spread between polarisations.", "The order of its spins splits polarisations that the given structure makes alike, so the spread of the onsets is unsure, and the birefringence may owe something to that order.", "The remaining notes are on the crystal's structure and ground state.", "The crystal lies 22 meV per atom above another structure of this formula, one from OQMD in space group P-3m1.", "At its size, the gap in r²SCAN is typically 20 to 40% too narrow, by our tests, and can be under half the real one."]}, "run_times": {"this_property": ["HSE06 single point with band energies (18 atoms, 32 k-points, bands at 1 k-point, spin-polarised): 54 s on 16 vCPUs (Intel Xeon).", "r²SCAN single point with independent-particle optics (18 atoms, 108 k-points, 145 bands, k·p interpolation between the k-points, spin-polarised): 91 s on 4 vCPUs (AMD EPYC).", "r²SCAN single point with independent-particle optics (18 atoms, 108 k-points, 1 k-point for the optics, 25 empty bands, spin-polarised): 62 s on 4 vCPUs (AMD EPYC).", "Together these used 25 vCPU-minutes."]}}